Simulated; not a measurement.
{"formula": "La6AgAu5", "space_group": "Immm", "property": "Bader charges", "method": {"name": "r²SCAN, with Bader's analysis of the density", "program": "our DFT code", "known_error": "In our tests on over 100 crystals, our DFT code's and VASP's mean charges of an element differed by 0.01 e in the median, and by about 0.3 e at most, in perchlorates, where our DFT code's match a calculation with all the electrons."}, "notes": ["A Bader charge is not an oxidation state: in a salt it's usually smaller, and in an alloy it also counts how the atoms share the space.", "Our own script averages the atoms' charges, and gives any maximum of the density on a bond between two like atoms of a non-metal or metalloid to those atoms.", "Electrons between the atoms, as in an electride, count as an atom's unless the density has a maximum there.", "The values leave out spin–orbit coupling."], "values": {"mean_charges_e": {"La": 1.47, "Ag": -1.05, "Au": -1.55}, "mean_basin_volumes_Å3": {"La": 23.0, "Ag": 28.1, "Au": 31.5}}, "structure": {"cell": {"a": 5.32, "b": 7.563, "c": 16.092}, "sites": [["La", "4g", 0, 0.2568, 0], ["La", "8l", 0, 0.2476, 0.3307], ["Ag", "2b", 0, 0.5, 0.5], ["Au", "2c", 0.5, 0.5, 0], ["Au", "4i", 0, 0, 0.1551], ["Au", "4j", 0.5, 0, 0.3312]], "relaxed_in": "r²SCAN", "starting_structure": "a calculated one from the Alexandria database"}, "ground_state": {"method": "r²SCAN", "program": "our DFT code", "energy_above_hull_meV_per_atom": 50, "magnetic_order": "none"}, "run_times": {"this_property": ["Our DFT code, r²SCAN single point with Bader charges (12 atoms, 320 k-points): 22 s on 16 vCPUs (AMD EPYC)."]}}